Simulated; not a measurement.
{"material": "amorphous SiO₂/largely crystalline HfO₂ with an oxide layer of 50% Ge and 50% Zr", "family": "dipole layers between amorphous silica and largely crystalline hafnia", "design": {"dopant": "Ge", "codopant": "Zr", "share": 50}, "added_cations_1e14_per_cm2": {"Ge": 3.63, "Zr": 3.63}, "method": "Learned potentials made this structure. NEP89 quenched the two films, and PET-MAD relaxed them, and then, with every mass set to 25 u, melted the middle of the stack at 5000 K, held it at 3200 K for 4.5 ps, cooled it to 1400 K in 9 ps and then to 100 K, and relaxed it. r²SCAN at 500 eV (PAW, Γ point, dipole correction) then relaxed it for up to 12 steps, towards 0.12 eV/Å. Atoms tagged 0 stayed where the potentials put them, and those tagged 2 moved as one body. The undoped stacks' and crystalline oxides' values were calculated beforehand in the DFT code, with the same PAW files. A threshold shift is the vacuum step of a blank, which is the same stack with a layer of HfO₂, less this stack's.", "check_against_measurements": "This method missed its check: for six elements, differences between mean shifts were 0.32 V off, where 0.25 was allowed and predicting no change gives 0.44. That supports a large change's direction, and not its size. The other quantities are unchecked. No measured shift was compared for Ge. No measured shift was compared for Zr.", "limits": "There is no silicon channel, gate metal or fixed charge, and the layer was put at the interface by hand. The potentials have no explicit long-range electrostatics. PET-MAD's energies favour large dipoles more than r²SCAN's do, so it probably exaggerates differences between layers. The slab's free faces can set its gap. The melt's height is fixed by an assumed volume for each oxide, which the added thickness mostly repeats.", "note": "This is one small glass. Its step scatters from glass to glass by 0.6 to 1.2 V, depending on the layer, so only the mean of many is a prediction. A state's shares are as the DFT code divides it among the atoms, and another division would give other shares.", "zero_of_the_shifts": "The blank only adds HfO₂ to HfO₂, which should shift nothing, yet its vacuum step lies 0.26 ± 0.05 V from that of the stack with no layer, for an unknown cause. So the zero of these shifts is unsure by about that much, and those from the blank were mostly more negative than the measured ones. This layer's mean shift is negative from the blank and positive from the stack with no layer, so the calculation doesn't show which way it moves a threshold.", "threshold_shift_of_all_cells_V": {"mean": -0.046, "standard_error": 0.062, "cells": 127, "mean_from_the_stack_with_no_layer": 0.218}, "r2SCAN": {"vacuum_step_hafnia_less_silica_eV": -2.223, "slab_gap_eV": 3.774, "highest_filled_state_shares": {"Si": 0.03, "O": 0.96, "Hf": 0.0, "Ge": 0.0, "Zr": 0.01}, "lowest_empty_state_shares": {"Si": 0.0, "O": 0.39, "Hf": 0.57, "Ge": 0.02, "Zr": 0.02}, "threshold_shift_V": 0.291, "largest_force_left_eV_per_angstrom": 0.095, "dopants": {"Ge": {"effective_coordination_number": 4.3, "oxygen_bond_angstrom": 1.787, "share_of_its_oxygens_on_Si": 0.31, "share_of_its_oxygens_on_Hf": 0.62}, "Zr": {"effective_coordination_number": 5.49, "oxygen_bond_angstrom": 2.102, "share_of_its_oxygens_on_Si": 0.38, "share_of_its_oxygens_on_Hf": 0.71}}, "Si_O_Si_bridges": 39, "oxygens_on_one_Si": 18, "O_O_bonds": 0}, "structure_from_the_learned_potentials": {"cell_angstrom": [10.5, 10.5, 29.0], "elements": "Si O O O O Si Si O O O Si O Si O O Si Si O Si Si O O O O O O O Si O O Si O O O O O O O Si O Si Si O O Si O Si O O O O Si O O O O Si O O O Si O O Si O O Si O O Si Si Si O Hf Hf O O O O O O O O Hf O Hf O O O O O Hf O Hf O Hf O O O O O Hf Hf O O Hf Hf O O O O O Hf Hf O O O O Hf Hf O O O O Hf Hf O O O O Hf Hf O O Hf Hf O Hf Hf O O O Hf O O O Ge O O Ge O Ge O Zr O O O Ge O Zr O O O O O Zr O Zr", "tags": "000001011011011100101010101100101100001101100101011011011110000110100100221222121111112221212121122121112212111222111122122112111222222112212211111111111111111111111111", "positions_angstrom": [[2.89, 8.423, 5.719], [7.888, 6.806, 6.068], [8.286, 2.009, 7.046], [9.665, 8.575, 5.571], [4.387, 8.602, 5.144], [10.404, 3.039, 12.185], [6.776, 9.222, 8.601], [4.199, 3.117, 9.981], [8.392, 4.671, 10.667], [8.072, 8.752, 7.737], [0.599, 0.047, 13.128], [8.385, 7.256, 10.228], [1.938, 3.24, 6.786], [7.084, 0.016, 9.492], [6.706, 5.592, 14.248], [9.068, 5.847, 9.826], [1.843, 8.073, 8.26], [3.144, 2.26, 6.307], [6.172, 6.697, 15.244], [1.388, 6.0, 6.261], [6.531, 2.285, 10.387], [4.971, 0.527, 5.554], [1.619, 9.809, 12.068], [1.742, 9.541, 5.362], [5.339, 7.987, 14.632], [8.966, 5.626, 8.256], [0.09, 5.938, 10.396], [10.493, 4.52, 16.845], [0.643, 9.047, 7.719], [0.4, 2.81, 6.482], [1.02, 2.313, 9.328], [2.182, 4.626, 6.023], [3.744, 8.263, 11.941], [8.901, 3.242, 12.754], [7.006, 9.18, 5.309], [5.868, 2.868, 5.998], [1.496, 6.551, 7.793], [10.315, 5.756, 5.964], [2.152, 8.37, 11.484], [6.136, 8.193, 9.725], [8.16, 8.385, 6.143], [6.299, 0.733, 10.702], [7.007, 0.374, 12.09], [10.125, 0.452, 6.092], [8.85, 5.644, 6.632], [2.207, 1.397, 9.965], [0.329, 9.528, 6.181], [2.074, 8.249, 9.862], [4.987, 1.571, 8.058], [0.18, 2.928, 10.565], [9.311, 6.347, 12.816], [9.874, 1.693, 7.063], [0.492, 1.647, 12.852], [4.656, 0.594, 10.763], [2.157, 7.042, 5.284], [7.216, 8.238, 12.335], [6.916, 7.415, 10.936], [1.309, 7.171, 12.229], [9.708, 9.715, 12.95], [5.635, 9.435, 7.474], [4.702, 1.822, 6.465], [6.578, 3.609, 8.36], [3.113, 8.473, 7.336], [0.259, 5.956, 12.014], [0.687, 4.471, 12.562], [1.97, 3.516, 8.371], [3.546, 1.832, 10.787], [10.328, 1.296, 8.548], [8.047, 4.34, 6.168], [5.535, 2.708, 9.16], [7.188, 3.207, 6.89], [5.518, 9.542, 5.861], [3.49, 2.077, 22.028], [10.489, 0.606, 23.422], [1.285, 0.837, 16.649], [6.985, 2.076, 22.033], [5.235, 4.564, 23.798], [5.24, 7.005, 23.849], [10.094, 7.968, 15.309], [5.241, 9.813, 23.794], [5.39, 0.699, 16.642], [3.738, 8.407, 18.296], [8.617, 8.569, 20.244], [3.695, 9.904, 19.697], [2.752, 1.731, 15.618], [0.2, 4.581, 19.774], [10.486, 4.604, 21.841], [10.484, 7.328, 22.036], [10.495, 9.856, 21.837], [0.331, 0.753, 18.581], [1.742, 9.811, 23.792], [6.545, 9.67, 16.449], [3.487, 4.605, 21.843], [3.498, 4.683, 19.696], [10.488, 2.079, 22.035], [7.025, 4.403, 19.554], [1.741, 8.961, 20.023], [3.488, 7.326, 22.039], [8.736, 4.564, 23.797], [5.86, 2.167, 14.06], [6.992, 7.324, 22.03], [3.856, 2.444, 14.182], [9.004, 6.885, 17.19], [4.621, 10.386, 13.755], [1.742, 1.752, 23.845], [3.49, 0.606, 23.42], [3.09, 5.073, 16.338], [8.734, 7.008, 23.856], [8.648, 0.62, 19.877], [5.397, 5.877, 19.48], [8.818, 3.668, 20.225], [3.494, 9.85, 21.838], [6.988, 5.858, 23.425], [8.736, 3.194, 22.324], [5.285, 8.682, 20.293], [7.976, 5.843, 18.503], [1.353, 4.123, 16.135], [9.306, 5.225, 16.049], [6.987, 0.608, 23.424], [8.737, 8.444, 22.321], [3.158, 0.891, 18.451], [1.735, 4.56, 23.797], [8.742, 9.817, 23.789], [6.376, 8.338, 18.038], [8.952, 1.693, 18.108], [1.737, 8.442, 22.321], [6.333, 6.012, 11.467], [1.042, 10.274, 14.691], [5.131, 3.398, 20.103], [5.236, 1.757, 23.851], [5.237, 3.196, 22.323], [5.241, 8.442, 22.322], [1.732, 7.003, 23.851], [6.988, 9.854, 21.84], [10.483, 5.856, 23.427], [7.037, 9.734, 19.706], [1.788, 3.456, 20.129], [1.738, 3.194, 22.321], [3.485, 5.856, 23.428], [0.256, 5.761, 17.977], [8.736, 1.757, 23.85], [6.989, 4.602, 21.842], [10.252, 9.734, 19.719], [3.346, 6.066, 18.181], [3.256, 2.25, 12.315], [7.05, 2.817, 18.249], [5.031, 7.119, 18.262], [3.76, 3.687, 17.813], [5.252, 6.276, 16.562], [4.096, 8.708, 13.596], [3.879, 4.321, 14.726], [1.312, 8.443, 15.46], [7.374, 10.047, 14.623], [1.73, 7.449, 18.392], [5.459, 0.596, 19.57], [1.686, 6.044, 19.988], [10.21, 8.179, 18.295], [6.295, 0.553, 13.639], [7.527, 7.582, 15.754], [4.9, 1.957, 18.158], [1.929, 6.878, 16.326], [2.633, 8.228, 14.338], [10.122, 3.454, 18.033], [1.624, 9.355, 16.953], [9.915, 1.45, 16.367], [7.694, 4.869, 12.516], [7.84, 10.388, 17.676], [8.636, 8.318, 13.712]]}, "structure_after_r2SCAN": {"cell_angstrom": [10.5, 10.5, 29.0], "elements": "Si O O O O Si Si O O O Si O Si O O Si Si O Si Si O O O O O O O Si O O Si O O O O O O O Si O Si Si O O Si O Si O O O O Si O O O O Si O O O Si O O Si O O Si O O Si Si Si O Hf Hf O O O O O O O O Hf O Hf O O O O O Hf O Hf O Hf O O O O O Hf Hf O O Hf Hf O O O O O Hf Hf O O O O Hf Hf O O O O Hf Hf O O O O Hf Hf O O Hf Hf O Hf Hf O O O Hf O O O Ge O O Ge O Ge O Zr O O O Ge O Zr O O O O O Zr O Zr", "tags": "000001011011011100101010101100101100001101100101011011011110000110100100221222121111112221212121122121112212111222111122122112111222222112212211111111111111111111111111", "positions_angstrom": [[2.89, 8.423, 5.719], [7.888, 6.806, 6.068], [8.286, 2.009, 7.046], [9.665, 8.575, 5.571], [4.387, 8.602, 5.144], [10.486, 2.91, 12.174], [6.776, 9.222, 8.601], [4.202, 3.073, 10.001], [8.453, 4.548, 10.576], [8.072, 8.752, 7.737], [0.654, -0.12, 13.041], [8.453, 7.185, 10.264], [1.938, 3.24, 6.786], [7.115, 0.069, 9.388], [6.69, 5.4, 14.053], [9.128, 5.785, 9.819], [1.843, 8.073, 8.26], [3.144, 2.26, 6.307], [6.239, 6.5, 15.08], [1.388, 6.0, 6.261], [6.534, 2.303, 10.417], [4.971, 0.527, 5.554], [1.75, 9.69, 12.032], [1.742, 9.541, 5.362], [5.452, 7.884, 14.59], [8.966, 5.626, 8.256], [0.153, 5.815, 10.382], [10.542, 4.228, 16.603], [0.643, 9.047, 7.719], [0.4, 2.81, 6.482], [1.063, 2.268, 9.294], [2.182, 4.626, 6.023], [3.838, 8.103, 11.857], [8.968, 3.113, 12.69], [7.006, 9.18, 5.309], [5.868, 2.868, 5.998], [1.496, 6.551, 7.793], [10.315, 5.756, 5.964], [2.227, 8.231, 11.464], [6.204, 8.198, 9.746], [8.16, 8.385, 6.143], [6.366, 0.72, 10.643], [7.158, 0.268, 11.956], [10.125, 0.452, 6.092], [8.85, 5.644, 6.632], [2.258, 1.308, 9.863], [0.329, 9.528, 6.181], [2.085, 8.175, 9.854], [4.987, 1.571, 8.058], [0.277, 2.85, 10.568], [9.346, 6.178, 12.732], [9.874, 1.693, 7.063], [0.521, 1.482, 12.811], [4.73, 0.536, 10.7], [2.157, 7.042, 5.284], [7.182, 8.098, 12.344], [6.955, 7.328, 10.908], [1.378, 7.038, 12.228], [9.806, 9.502, 12.785], [5.635, 9.435, 7.474], [4.702, 1.822, 6.465], [6.578, 3.609, 8.36], [3.113, 8.473, 7.336], [0.322, 5.812, 11.998], [0.763, 4.341, 12.568], [1.97, 3.516, 8.371], [3.572, 1.727, 10.727], [10.328, 1.296, 8.548], [8.047, 4.34, 6.168], [5.537, 2.707, 9.159], [7.188, 3.207, 6.89], [5.518, 9.542, 5.861], [3.53, 1.772, 21.786], [10.529, 0.302, 23.179], [1.376, 0.578, 16.527], [7.025, 1.772, 21.791], [5.274, 4.26, 23.556], [5.28, 6.701, 23.607], [10.194, 7.728, 15.144], [5.281, 9.509, 23.552], [5.466, 0.478, 16.396], [3.797, 8.129, 18.046], [8.653, 8.263, 20.005], [3.732, 9.606, 19.46], [2.874, 1.459, 15.514], [0.243, 4.304, 19.532], [10.526, 4.3, 21.599], [10.524, 7.023, 21.794], [10.534, 9.551, 21.595], [0.376, 0.5, 18.425], [1.782, 9.506, 23.55], [6.573, 9.412, 16.228], [3.527, 4.301, 21.6], [3.541, 4.391, 19.463], [10.527, 1.775, 21.793], [7.077, 4.101, 19.32], [1.789, 8.662, 19.792], [3.527, 7.021, 21.796], [8.775, 4.26, 23.554], [6.047, 2.044, 13.903], [7.032, 7.019, 21.788], [4.001, 2.135, 14.081], [9.077, 6.592, 16.976], [4.81, 10.272, 13.619], [1.781, 1.448, 23.602], [3.53, 0.302, 23.177], [3.137, 4.794, 16.12], [8.773, 6.704, 23.614], [8.685, 0.313, 19.668], [5.455, 5.577, 19.243], [8.861, 3.346, 19.986], [3.533, 9.546, 21.596], [7.028, 5.553, 23.183], [8.776, 2.89, 22.081], [5.322, 8.365, 20.048], [8.07, 5.535, 18.296], [1.414, 3.829, 15.912], [9.361, 4.95, 15.812], [7.026, 0.304, 23.182], [8.777, 8.14, 22.079], [3.185, 0.604, 18.233], [1.775, 4.256, 23.555], [8.781, 9.512, 23.547], [6.434, 8.059, 17.816], [8.995, 1.405, 17.902], [1.777, 8.137, 22.078], [6.374, 5.892, 11.326], [1.081, 10.055, 14.594], [5.169, 3.102, 19.876], [5.275, 1.453, 23.609], [5.276, 2.892, 22.081], [5.28, 8.138, 22.08], [1.771, 6.698, 23.608], [7.028, 9.549, 21.598], [10.523, 5.552, 23.184], [7.082, 9.44, 19.462], [1.82, 3.169, 19.88], [1.778, 2.89, 22.079], [3.524, 5.551, 23.186], [0.346, 5.471, 17.722], [8.775, 1.452, 23.608], [7.028, 4.297, 21.6], [10.291, 9.432, 19.485], [3.394, 5.783, 17.97], [3.258, 2.056, 12.27], [7.074, 2.53, 18.023], [5.093, 6.849, 18.052], [3.8, 3.407, 17.604], [5.321, 6.022, 16.368], [4.247, 8.604, 13.479], [3.995, 4.022, 14.572], [1.406, 8.219, 15.298], [7.543, 9.887, 14.51], [1.79, 7.158, 18.161], [5.487, 0.283, 19.317], [1.723, 5.76, 19.774], [10.264, 7.873, 18.085], [6.512, 0.426, 13.53], [7.627, 7.323, 15.569], [4.934, 1.68, 17.931], [2.009, 6.618, 16.087], [2.817, 8.156, 14.279], [10.152, 3.191, 17.808], [1.67, 9.085, 16.829], [9.994, 1.176, 16.197], [7.633, 4.604, 12.352], [7.89, 10.104, 17.464], [8.758, 8.088, 13.57]]}, "run_times": ["melt and quench of 2 cells with the learned potential PET-MAD, 64 runs (168 atoms): 2,109 to 6,136 s each on 4 vCPUs (AMD EPYC, Intel Xeon).", "r²SCAN relaxation, 128 runs (168 atoms): 109 to 1,569 s each on 16 vCPUs (AMD EPYC, Intel Xeon).", "HSE06 single point, 4 runs (168 atoms): 424 to 1,477 s each on 16 vCPUs (AMD EPYC, Intel Xeon)."]}